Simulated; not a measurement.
{"formula": "Sc2HfZrP4", "space_group": "P2/m", "property": "plasma frequency and Fermi velocity", "method": {"name": "r²SCAN", "program": "The DFT code and BoltzTraP2 26.3.1", "known_error": "In our tests on 28 metals, its plasma frequencies missed the measured ones by 13% in the median and were mostly too high, most of all in the magnets Fe and FeSn, at 1.7 and 2.6 times the measured."}, "notes": ["BoltzTraP2 interpolated the bands from 1050 irreducible k-points. The sums over the Fermi surface are at 300 K, without spin–orbit coupling. The plasma frequency is Drude's, unscreened. All electrons are taken to have one mean free path λ, which isn't calculated. Correlations that make electrons heavier are left out."], "values": {"plasma_frequency_eV": 5.06, "rms_fermi_velocity_1e5_m_per_s": 7.0, "resistivity_times_mean_free_path_1e-16_ohm_m2": 14.3, "lowest_plasma_frequency_eV": 4.9, "highest_plasma_frequency_eV": 5.3, "resistivity_times_mean_free_path_along_best_axis_1e-16_ohm_m2": 13.3, "resistivity_times_mean_free_path_along_worst_axis_1e-16_ohm_m2": 14.9}, "structure": {"cell": {"a": 6.457, "b": 3.727, "c": 6.485, "beta": 109.37}, "sites": [["Sc", "1a", 0, 0, 0], ["Sc", "1e", 0.5, 0.5, 0], ["Hf", "1f", 0, 0.5, 0.5], ["Zr", "1g", 0.5, 0, 0.5], ["P", "2m", 0.2474, 0, 0.7485], ["P", "2n", 0.2479, 0.5, 0.25]], "relaxed_in": "r²SCAN", "starting_structure": "a calculated one from the Alexandria database"}, "ground_state": {"method": "r²SCAN", "program": "dft", "energy_above_hull_meV_per_atom": 11, "magnetic_order": "none"}, "notes_on_the_results": {"notes": ["The plasma frequency is 5.30 eV at 5° from a, 4.97 along b and 4.90 at 5° from the normal to the ab plane, with a root mean square of 5.06. On their own k-mesh, these sums have 0.37 states per eV and atom at the Fermi level.", "The resistivity times λ is 13.3 × 10⁻¹⁶ Ω m² at 9° from the normal to the bc plane, 14.8 along b and 14.9 at 9° from c, with a harmonic mean of 14.3."]}, "run_times": {"this_property": ["r²SCAN single point with band energies, 5 runs (8 atoms, 288 k-points): from 9 s (bands at 144 k-points) to 20 s (bands at 1,050 k-points) on 16 vCPUs (AMD EPYC), summing to 60 s.", "BoltzTraP2, band interpolation and Boltzmann transport, 3 runs (8 atoms, 8 bands): from 7 s (144 irreducible k-points) to 8 s (1,050 irreducible k-points) on 4 vCPUs (AMD EPYC), summing to 22 s.", "Together these used 17 vCPU-minutes."]}}